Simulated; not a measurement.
{"material": "W2CoB2", "space_group": "Immm (71)", "method": "Plane-wave PAW DFT in our DFT code, on a perfect, fully ordered crystal, which may really be disordered, or stable only at another pressure or temperature. The main method, r²SCAN, relaxed it at 0 K within its space group, and searched its primitive cell for a lower electronic or magnetic state. Its Fermi surface is in r²SCAN, PBEsol, LAK (the meta-GGA of Lebeda, Aschebrock and Kümmel), HSE06 and r²SCAN with spin–orbit coupling, all from that structure and any moments, with no further search. Spin–orbit coupling is left out unless it's named. The interpolated bands were cut into sheets at a row of energies, for a thermal mean at 295 K, and Chambers's formula was summed over the electrons' semiclassical orbits on them, without magnetic breakdown. Except in any section on phonons, the scattering isn't calculated. Every state is assumed to have either the same mean free path λ or the same relaxation time, whose size then cancels from the weak-field Hall coefficient.", "definitions": "The Hall tensor R is that of E = (R B) × J, and is negative for electrons. Its mean is a third of its trace. The Hall density is 1/|eR|, from that mean, and counts the carriers only for a single round pocket. ρλ is the resistivity times an equal path, and its mean is that of the mean conductivity. The Hall mobility is the size of the mean R over the mean resistivity, so in an anisotropic metal it mixes directions. It's left out where the anisotropy is extreme, or puts it above the mobility for every choice of axes. The ballistic conductance is per area of the named plane. x lies along a, y in the plane of a and b, and z at right angles to both.", "tests": "Our tests, as shares of a Hall tensor's largest component (or of 0.5e-10 m³/C, if that is more), for assumed scattering: in the main method, finer meshes and sheets moved about 4,000 metals' tensors at 0 K by a median 0.3%, about one in 100 by over 10%, and the worst by 56%. Our own sum over the triangles stands in for the orbits where the usual sheets failed, where ρλ differs over tenfold between directions, or where the tensors at 0 and 295 K lie very far apart. In PBEsol, VASP with BoltzTraP2 repeated 131 cells of up to 8 atoms within a median 2.5% for equal paths and 5% for equal times, though a tenth were over about 20% off, and the worst 73%. The finer settings moved the mean transverse magnetoresistance at 100 T nm by a median 0.3% of itself and up to 20%, where it's over 0.001%. HSE06's k-mesh is twice as coarse as the others', and neither it nor the phonons' meshes were tested.", "lab_check": "Our Hall coefficients missed their lab check, which was fixed beforehand for equal paths. In 15 nonmagnetic compounds at room temperature, two of them silicides and none an aluminide, the main method's differed from the measured ones by a median 59%, with one sign wrong, and 5 of 14 elements' signs were wrong too. For equal times the compounds' differed by 57%, with no sign wrong. With the phonons' own scattering they differed by 39%, with no sign wrong, in the 14 that gave a value. Most of the measurements are of films or were read off figures, and three doubtful ones were left out. Other studies of three of our worst misses, which we looked for only afterwards, differ from those used by up to tenfold and lie nearer to ours, so these figures may overstate our errors up to twofold.", "doubts": ["Some of these results are doubtful; see the notes after them."], "with_the_phonons'_scattering": {"method": "The linearised Boltzmann equation was solved at 295 K, at each functional's own 0 K lattice and without spin–orbit coupling, with harmonic phonons and their couplings from density-functional perturbation theory. It leaves out thermal expansion, anharmonicity, defects and all other scattering. The mean free path is ρλ over the resistivity, averaged over three axes.", "by_method": {"r²SCAN": {"Hall_coefficient_1e-10_m3_C": {"field along a": 0.4, "field along b": -2.2, "field along c": 1.07, "mean": -0.242}, "resistivity_uohm_cm": {"along a": 17.9, "along b": 13.5, "along c": 24.9, "mean": 17.7}, "mean_free_path_nm": 5.95, "Hall_mobility_cm2_V_s": 1.4, "cell_lengths_A": [3.167, 4.54, 7.065]}}, "the_resistivity's_lab_check": "This method missed its lab check. At room temperature the main method differed from the measured phonon-limited resistivities of 10 compounds by a factor of 1.6 on average (7 too low). Studies of one compound can differ by 70%. It differed from 16 less certain values, most of which include defects' resistance, by a factor of 1.9 on average (15 too low)."}, "Hall_coefficient_at_295_K_for_assumed_scattering_1e-10_m3_C": {"r²SCAN": {"equal_mean_free_paths": {"field along a": 0.53, "field along b": -0.511, "field along c": 1.84, "mean": 0.621}, "equal_relaxation_times": {"field along a": 0.124, "field along b": -1.45, "field along c": 1.02, "mean": -0.103}}, "PBEsol": {"equal_mean_free_paths": {"field along a": 0.617, "field along b": -0.525, "field along c": 1.93, "mean": 0.673}, "equal_relaxation_times": {"field along a": 0.139, "field along b": -1.61, "field along c": 1.08, "mean": -0.132}}, "LAK": {"equal_mean_free_paths": {"field along a": 0.482, "field along b": -0.647, "field along c": 1.67, "mean": 0.501}, "equal_relaxation_times": {"field along a": 0.077, "field along b": -1.39, "field along c": 0.891, "mean": -0.142}}, "HSE06": {"equal_mean_free_paths": {"field along a": 0.374, "field along b": -0.594, "field along c": 1.79, "mean": 0.522}, "equal_relaxation_times": {"field along a": 0.138, "field along b": -1.63, "field along c": 1.35, "mean": -0.046}}, "r²SCAN with spin–orbit coupling": {"equal_mean_free_paths": {"field along a": 1.16, "field along b": -0.623, "field along c": 1.55, "mean": 0.699}, "equal_relaxation_times": {"field along a": 0.652, "field along b": -2.71, "field along c": 0.481, "mean": -0.524}}}, "its_mean_for_equal_paths": {"sign": "All 5 methods with a value have it positive, though they share that assumption.", "range_across_methods_1e-10_m3_C": 0.198, "as_percent_of_their_mean_size": 33.0, "equal_times_give_the_opposite_sign_in": ["r²SCAN", "PBEsol", "LAK", "r²SCAN with spin–orbit coupling"]}, "by_band_in_r²SCAN_for_equal_paths": {"about": "The bands near the Fermi level, upwards in energy, but for those with next to no part. Two that a screw axis sticks together on a face of the zone count as one.", "bands": [{"percent_of_the_conductivity": 8.8, "part_of_the_mean_Hall_coefficient_1e-10_m3_C": 0.841}, {"percent_of_the_conductivity": 91.2, "part_of_the_mean_Hall_coefficient_1e-10_m3_C": -0.213}, {"percent_of_the_conductivity": 0.0, "part_of_the_mean_Hall_coefficient_1e-10_m3_C": -0.008}]}, "magnetoresistance": {"about": "The rise of the resistivity in a field, in % and to no finer than 0.001, for equal paths. It depends only on the field times the path. A mean is over fields and currents along x, y and z. These values have no lab check.", "transverse_mean": {"r²SCAN": {"100 T nm": 1.2, "1000 T nm": 35.0}, "PBEsol": {"100 T nm": 1.2, "1000 T nm": 34.0}, "LAK": {"100 T nm": 1.1, "1000 T nm": 34.0}, "HSE06": {"100 T nm": 1.1, "1000 T nm": 36.0}, "r²SCAN with spin–orbit coupling": {"100 T nm": 1.0, "1000 T nm": 33.0}}, "longitudinal_mean": {"r²SCAN": {"100 T nm": 0.44, "1000 T nm": 14.0}, "PBEsol": {"100 T nm": 0.44, "1000 T nm": 13.0}, "LAK": {"100 T nm": 0.44, "1000 T nm": 14.0}, "HSE06": {"100 T nm": 0.43, "1000 T nm": 15.0}, "r²SCAN with spin–orbit coupling": {"100 T nm": 0.38, "1000 T nm": 13.0}}, "in_r²SCAN_at_100_T_nm": {"field along x": {"current along x": 0.39, "current along y": 0.68, "current along z": 0.7}, "field along y": {"current along x": 0.94, "current along y": 0.33, "current along z": 1.0}, "field along z": {"current along x": 2.4, "current along y": 1.4, "current along z": 0.61}}}, "Fermi_surface": {"r²SCAN": {"rho_lambda_1e-16_ohm_m2": {"along a": 10.3, "along b": 8.34, "along c": 14.8, "mean": 10.6}, "mean_speed_1e5_m_s": 4.29, "ballistic_conductance_1e15_S_m2": {"(001)": 0.555, "(100)": 0.727, "(010)": 0.829, "(110)": 0.75, "(101)": 0.702, "(011)": 0.761, "(111)": 0.73}}, "PBEsol": {"rho_lambda_1e-16_ohm_m2": {"along a": 10.5, "along b": 8.68, "along c": 14.8, "mean": 10.8}, "mean_speed_1e5_m_s": 4.14, "ballistic_conductance_1e15_S_m2": {"(001)": 0.553, "(100)": 0.713, "(010)": 0.8, "(110)": 0.733, "(101)": 0.69, "(011)": 0.74, "(111)": 0.715}}, "LAK": {"rho_lambda_1e-16_ohm_m2": {"along a": 10.4, "along b": 7.97, "along c": 15.0, "mean": 10.4}, "mean_speed_1e5_m_s": 4.35, "ballistic_conductance_1e15_S_m2": {"(001)": 0.552, "(100)": 0.729, "(010)": 0.858, "(110)": 0.76, "(101)": 0.703, "(011)": 0.783, "(111)": 0.739}}, "HSE06": {"rho_lambda_1e-16_ohm_m2": {"along a": 11.4, "along b": 7.39, "along c": 14.5, "mean": 10.3}, "mean_speed_1e5_m_s": 5.24, "ballistic_conductance_1e15_S_m2": {"(001)": 0.561, "(100)": 0.694, "(010)": 0.902, "(110)": 0.749, "(101)": 0.673, "(011)": 0.821, "(111)": 0.731}}, "r²SCAN with spin–orbit coupling": {"rho_lambda_1e-16_ohm_m2": {"along a": 10.8, "along b": 8.76, "along c": 15.2, "mean": 11.0}, "mean_speed_1e5_m_s": 3.94, "ballistic_conductance_1e15_S_m2": {"(001)": 0.539, "(100)": 0.695, "(010)": 0.79, "(110)": 0.718, "(101)": 0.673, "(011)": 0.729, "(111)": 0.7}}}, "at_0_K": {"Hall_coefficient_1e-10_m3_C": {"r²SCAN": {"equal_mean_free_paths": {"field along a": 0.824, "field along b": -0.152, "field along c": 1.76, "mean": 0.81}, "equal_relaxation_times": {"field along a": 0.076, "field along b": -1.39, "field along c": 0.907, "mean": -0.137}}}, "largest_change_of_a_component_with_finer_meshes_and_sheets_in_r²SCAN": {"equal_mean_free_paths": {"1e-10_m3_C": 0.008, "percent_of_the_largest_component": 0.4}, "equal_relaxation_times": {"1e-10_m3_C": 0.005, "percent_of_the_largest_component": 0.4}}}, "copper_calculated_likewise": {"Hall_coefficient_at_295_K_1e-10_m3_C": {"with_the_phonons'_scattering": {"r²SCAN": -0.399, "PBEsol": -0.389, "RPBE": -0.477}, "equal_mean_free_paths": {"r²SCAN": -0.357, "PBEsol": -0.358, "LAK": -0.35, "HSE06": -0.375}, "equal_relaxation_times": {"r²SCAN": -0.452, "PBEsol": -0.453, "LAK": -0.444, "HSE06": -0.472}}, "transverse_magnetoresistance_at_100_T_nm_percent": {"r²SCAN": 0.027, "PBEsol": 0.027, "LAK": 0.027, "HSE06": 0.028}}, "structure_in_r²SCAN": {"conventional_cell": {"lengths_A": [3.1673, 4.5396, 7.0655], "angles_deg": [90.0, 90.0, 90.0]}, "primitive_vectors_A": [[-1.5836, 2.2698, 3.5327], [1.5836, -2.2698, 3.5327], [1.5836, 2.2698, -3.5327]], "fractional_sites": [["W", 0.2988, 0.2988, 0.0], ["W", 0.7012, 0.7012, 0.0], ["Co", 0.0, 0.5, 0.5], ["B", 0.2931, 0.0, 0.2931], ["B", 0.7069, 0.0, 0.7069]]}, "notes_on_the_results": {"doubts": ["In HSE06 the program warned of a possible lower state, with a gap or unpaired spins, though true metals can get that warning too. None was searched for.", "The mean Hall coefficient's sign depends on the scattering: r²SCAN's for equal paths is the opposite of that for equal times and the phonons' own scattering in r²SCAN, and so may be wrong."]}, "run_times": ["r²SCAN relaxation of the crystal, with a search for lower electronic states, in our DFT code (5 atoms): 752 s on 32 vCPUs (AMD EPYC 9755).", "r²SCAN Fermi sheets at 295 K, with their orbits in a magnetic field, in our DFT code (5 atoms): 262 s on 16 vCPUs (AMD EPYC 9R45).", "r²SCAN Fermi sheets at 0 K, with their orbits in a magnetic field, in our DFT code, 2 runs (5 atoms): 86 to 101 s each on 16 vCPUs (AMD EPYC, Intel Xeon).", "PBEsol Fermi sheets at 295 K, with their orbits in a magnetic field, in our DFT code (5 atoms): 173 s on 16 vCPUs (AMD EPYC).", "LAK Fermi sheets at 295 K, with their orbits in a magnetic field, in our DFT code (5 atoms): 197 s on 16 vCPUs (AMD EPYC 9R45).", "HSE06 Fermi sheets at 295 K, with their orbits in a magnetic field, in our DFT code (5 atoms): 241 s on 16 vCPUs (AMD EPYC 9R45).", "r²SCAN with spin–orbit coupling Fermi sheets at 295 K, with their orbits in a magnetic field, in our DFT code (5 atoms): 106 s on 16 vCPUs (AMD EPYC 9R45).", "r²SCAN phonons and their Hall coefficient, in our DFT code (5 atoms): 3,966 s on 32 vCPUs (AMD EPYC)."]}